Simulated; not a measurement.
{"formula": "La2Co3IrAs4", "space_group": "P-4m2", "property": "Bader charges", "method": {"name": "r²SCAN, with Bader's analysis of the density", "program": "our DFT code", "known_error": "In our tests on over 100 crystals, our DFT code's and VASP's mean charges of an element differed by 0.01 e in the median, and by about 0.3 e at most, in perchlorates, where our DFT code's match a calculation with all the electrons."}, "notes": ["Sites are numbered by element in the order of the structure's list, and are given only where an element's atoms differ by 0.05 e or more.", "A Bader charge is not an oxidation state: in a salt it's usually smaller, and in an alloy it also counts how the atoms share the space.", "Our own script averages the atoms' charges, and gives any maximum of the density on a bond between two like atoms of a non-metal or metalloid to those atoms.", "Electrons between the atoms, as in an electride, count as an atom's unless the density has a maximum there.", "The values leave out spin–orbit coupling.", "The remaining notes are on the crystal's structure and ground state.", "r²SCAN puts the magnetic metals Cr, Fe and Co too low in energy beside many of their compounds, so one that has been made can seem unstable, most of all where that element is among its competing phases.", "r²SCAN can give a metal moments that are too large, or that the real one lacks, and can choose the wrong order."], "values": {"mean_charges_e": {"La": 1.55, "Co": -0.04, "Ir": -0.81, "As": -0.54}, "charges_of_unlike_sites_e": {"Co1": 0.16, "Co2": -0.14}, "mean_basin_volumes_Å3": {"La": 19.8, "Co": 12.9, "Ir": 20.5, "As": 18.2}}, "structure": {"cell": {"a": 4.243, "c": 9.527}, "sites": [["La", "2g", 0, 0.5, 0.2571], ["Co", "1a", 0, 0, 0], ["Co", "2g", 0, 0.5, 0.6086], ["Ir", "1b", 0.5, 0.5, 0], ["As", "1c", 0.5, 0.5, 0.5], ["As", "1d", 0, 0, 0.5], ["As", "2g", 0, 0.5, 0.861]], "relaxed_in": "r²SCAN", "starting_structure": "a calculated one from the Alexandria database"}, "ground_state": {"method": "r²SCAN", "program": "our DFT code", "energy_above_hull_meV_per_atom": 118, "magnetic_order": "antiferromagnetic"}, "run_times": {"this_property": ["Our DFT code, r²SCAN single point with Bader charges (20 atoms, 288 k-points, spin-polarised): 88 s on 16 vCPUs (AMD EPYC)."]}}